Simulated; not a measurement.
{"property": "migration barrier, by several methods", "host": "CaF2", "host_structure": "fluorite-type", "defect": "interstitial Li", "charge": 1, "unpaired_electrons": 0, "definition": "The highest point of the lowest path that was found on which the guest can travel without end in at least one direction, counted from the defect's lowest form (a form is a relaxed local minimum), at a fixed charge and spin. As for diffusion in equilibrium, the path needn't pass through that form, though a guest that starts there has to get out of it first. The guest may take a host atom's site while that atom stays beside it (within 3.3 Å for the lowest form, unless the path has a lower one, and about 4.7 Å on the way, or 0.3 Å more in the larger cell). It leaves out the energy to form the defect, and any trapping at others. That path is r²SCAN's, for travel in all three dimensions. Only this charge was tried. It needn't be the stable one at a given Fermi level.", "in_every_method": "The structures are r²SCAN's, in fixed supercells on the host's r²SCAN lattice, and the other methods' values are at those. A method shares the doubts of those that it builds on. There is no zero-point, thermal or spin–orbit term, and the two functionals have no added dispersion term. The values are for supercells with no spin polarisation, and a state with opposite moments on two parts of the defect can be lower. A charged cell has a uniform background, and no correction, which would nearly cancel in a barrier.", "check_against_measurements": "Only the two functionals were set against measurements of anything like this defect. The search can miss a lower form or path, which no later method would mend, and a measured barrier can include trapping or be along a harder direction.", "methods": [{"method": "r²SCAN", "program": "dft", "how": "Plane-wave PAW DFT, on the host's r²SCAN lattice, with the supercell fixed and all atoms free. Forms were relaxed from many starts and joined by climbing-image elastic bands, in r²SCAN at 420 eV, in 81 sites with one mean-value k-point. The search then went on from its low forms and hops in 324 sites with the Γ point. In all it took 49 relaxations and 27 bands in r²SCAN. r²SCAN's barrier is from single points on the deciding structures, at 520 eV with one mean-value k-point. Those runs were made earlier, and aren't among the times below.", "known_error": "It missed 10 loosely measured barriers of interstitials, most in nitrides, by 0.43 eV on average (at worst 1.15 too low).", "barrier_eV": 1.2}, {"method": "HSE06", "program": "dft", "how": "r²SCAN's value, plus the change from r²SCAN to HSE06 in self-consistent single points, in 81 sites at 520 eV with one mean-value k-point.", "known_error": "With its own structures it did about as well as r²SCAN on those.", "barrier_eV": 1.11}, {"method": "RPA+ on r²SCAN's orbitals", "program": "dft", "how": "r²SCAN's value, plus the change from r²SCAN to exact exchange with random-phase correlation and a local short-range correction, evaluated once on r²SCAN's orbitals. That is for the whole cell of 81 sites at 500 eV, without the cores' correlation, at the one k-point (½, ½, 0).", "known_error": "It wasn't checked on this sort of defect, and was no nearer than r²SCAN to other guests' measured barriers. Another k-point moved its change by up to 0.24 eV in a test with a small gap, and by 0.03 or less in four others.", "barrier_eV": 1.25, "each_run_with_its_scf": ["13.6 minutes on 32 vCPUs, with 21 GiB", "16.6 minutes on 32 vCPUs, with 21 GiB"]}, {"method": "RPA+ on HSE06's orbitals", "program": "dft", "how": "HSE06's value, plus the change from HSE06 to exact exchange with random-phase correlation and a local short-range correction, evaluated once on HSE06's orbitals. That is for the whole cell of 81 sites at 500 eV, without the cores' correlation, at the one k-point (½, ½, 0).", "known_error": "It wasn't checked on this sort of defect, and was no nearer than r²SCAN to other guests' measured barriers. Other k-points moved its change by up to 0.05 eV in five hops in Si and Ge.", "barrier_eV": 1.23, "each_run_with_its_scf": ["19.1 minutes on 32 vCPUs, with 30 GiB", "18.7 minutes on 32 vCPUs, with 30 GiB"]}, {"method": "CCSD(T) embedded in RPA+", "program": "dft", "how": "The value in RPA+ on HSE06's orbitals, plus the change when coupled cluster with singles, doubles and perturbative triples replaces it for a region around the defect, in the same cell and at the same k-point. It keeps about 8 to 11 virtual natural orbitals for each occupied one, with an MP2 correction for more. The rest of the crystal stays in RPA+.", "known_error": "It wasn't checked on this sort of defect, and was no nearer than r²SCAN to other guests' measured barriers. A larger region or more virtual orbitals moved it by up to 0.03 eV in five simple closed-shell hops.", "why_null": "It wasn't run, since a region of whole shells, with all the nearest neighbours of the atoms that change, would have over about 48 occupied orbitals, the limit that was set for these machines' memory.", "barrier_eV": null}], "structures": {"about": "r²SCAN's places in the smaller cell, in Å, of the atoms near the change, at the minimum and then at the saddle, where like atoms are paired by nearness. The saddle needn't lie beside the minimum, so the arrows needn't show a single hop, and an atom's periodic image may be nearer to the guest than the place that is shown.", "unit_cell_ang": [[5.439, 0.0, 0.0], [0.0, 5.439, 0.0], [0.0, 0.0, 5.439]], "supercell_ang": [[0.0, 8.158, 8.158], [8.158, 0.0, 8.158], [8.158, 8.158, 0.0]], "atoms": ["Li 0.00 0.00 0.00 → -0.74 1.36 -0.74", "F -1.29 1.29 -1.30 → -1.85 0.84 -1.85", "F 1.29 1.29 -1.29 → 0.94 1.41 -1.26", "F -1.29 1.29 1.29 → -1.26 1.41 0.94", "F -1.29 -1.30 -1.29 → -1.33 -1.50 -1.33", "F 1.29 -1.30 1.29 → 1.34 -1.33 1.34", "F 1.30 1.29 1.30 → 1.40 1.46 1.40", "F -1.30 -1.30 1.30 → -1.39 -1.30 1.37", "F 1.30 -1.30 -1.30 → 1.37 -1.30 -1.40", "Ca -2.72 2.72 -2.72 → -2.77 2.69 -2.77", "Ca 0.00 2.83 0.00 → 0.30 3.10 0.30", "Ca 0.00 0.00 -2.83 → -0.01 -0.11 -2.88", "Ca -2.83 0.00 0.00 → -2.88 -0.11 -0.01", "F -1.36 4.07 -1.36 → -1.25 3.59 -1.25", "F -1.36 1.36 -4.07 → -1.32 1.36 -4.23", "F -4.07 1.36 -1.36 → -4.23 1.36 -1.32", "Ca 2.84 0.00 0.00 → 2.71 -0.02 0.02", "Ca 0.00 0.00 2.83 → 0.02 -0.02 2.71", "Ca 0.00 -2.84 0.00 → 0.00 -2.74 0.00", "F -4.08 1.36 -4.08 → -4.08 1.34 -4.08", "F -4.07 -1.37 -1.37 → -4.10 -1.39 -1.39", "F -1.36 -1.37 -4.07 → -1.39 -1.39 -4.10"]}, "run_times": ["r²SCAN single point, in the DFT code, 2 runs (82 atoms): 10 s each on 16 vCPUs (AMD EPYC).", "HSE06 single point, in the DFT code, 2 runs (82 atoms): 46 s each on 16 vCPUs (AMD EPYC).", "RPA+ single point on r²SCAN's orbitals, in the DFT code, 2 runs (82 atoms): 817 to 999 s each on 32 vCPUs (AMD EPYC).", "RPA+ single point on HSE06's orbitals, in the DFT code, 2 runs (82 atoms): 1,123 to 1,149 s each on 32 vCPUs (AMD EPYC)."]}